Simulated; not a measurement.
{"formula": "IrAl3", "space_group": "P6_3/mmc", "property": "electron–phonon coupling and superconductivity", "method": {"name": "Harmonic phonons and their coupling to the electrons by linear response in r²SCAN, without spin–orbit coupling, and then the isotropic Eliashberg equations, with an assumed μ* of 0.13, the conventional value (arXiv:cond-mat/9604124), which we take at the phonons' root mean square energy", "program": "dft", "known_error": "In our tests on 39 superconductors it gave 0.3 to 5.5 times the measured transition temperature, and typically 1.3 times, on 20 its λ was typically 1.5 times the value inferred from experiment, and a few metals that hardly superconduct, or don't, got transitions of up to 12 K."}, "notes": ["The mesh of phonons stands for a supercell 13 Å wide. The electrons' smearing of 0.4 eV, with which the phonons were calculated, can hide a weak charge-density wave. For the sums over the Fermi surface, the phonons and their coupling were interpolated onto a much denser mesh.", "Spin–orbit coupling is left out, which may matter with Ir.", "Our own script gets the gap at 0 K, which is Δ and not 2Δ, from the isotropic transition by Mitrović's fit, the coherence length from that gap, and the penetration depth from λ and the plasma energy, as means over directions for a crystal without defects."], "caution": "Some of these results are doubtful; see the notes after them.", "structure": {"cell": {"a": 4.271, "c": 7.744}, "sites": [["Ir", "2c", "1/3", "2/3", 0.25], ["Al", "2b", 0, 0, 0.25], ["Al", "4f", "1/3", "2/3", 0.5798]], "relaxed_in": "r²SCAN", "starting_structure": "a calculated one from the Materials Project"}, "values": {"electron_phonon_coupling_lambda": 0.59, "lambda_by_the_element_that_moves": {"Ir": 0.36, "Al": 0.23}, "three_lowest_branches_share_of_lambda_percent": 41, "most_strongly_coupled_share_of_the_zone_that_gives_half_of_lambda_percent": 27, "superconducting_temperature_K": 2.0, "superconducting_temperature_at_other_mu_star_K": {"0.10": 3.1, "0.16": 1.3}, "superconducting_temperature_anisotropic_K": 3.4, "superconducting_temperature_by_mcmillans_formula_K": 2.4, "superconducting_temperature_by_allen_and_dynes_formula_K": 2.5, "superconducting_gap_meV": 0.31, "gap_spread_percent": 120, "london_penetration_depth_nm": 73, "coherence_length_nm": 230, "sommerfeld_coefficient_with_phonon_enhancement_mJ_per_K2_per_mol_of_formula_units": 3.5, "states_of_both_spins_at_fermi_level_per_eV_per_atom": 0.23, "plasma_energy_eV": 3.4, "root_mean_square_fermi_speed_1e6_m_per_s": 0.54, "coupling_weighted_logarithmic_mean_phonon_energy_meV": 13, "coupling_weighted_root_mean_square_phonon_energy_meV": 20, "lambda_times_mean_square_phonon_energy_meV2": 250, "phonon_energy_below_which_half_of_lambda_lies_meV": 14, "highest_phonon_energy_meV": 57}, "ground_state": {"method": "r²SCAN", "program": "dft", "energy_above_hull_meV_per_atom": 0, "magnetic_order": "none"}, "notes_on_the_results": {"notes": ["A separate calculation in PBEsol, with spin–orbit coupling, found an imaginary harmonic phonon, of 3.5i meV. That instability is slight enough to be an error of the meshes or the functional, but it makes these values less sure.", "The anisotropic transition temperature is from equations that let the gap vary over the Fermi surface, and follow the density of states away from the Fermi level. At a quarter of that temperature, the middle 90% of the states at the Fermi level have gaps of 0.03 to 0.57 meV, a spread of 125% of their mean. Those gaps fall into two groups, with about 20% of the states near 0.05 and the rest near 0.54 meV.", "With an eighth of the points on the mesh for the Fermi surface, λ comes out 5% lower, and the transition 0.3 K lower. That is usually mostly the coarser mesh's own error, and no error bar. The full mesh's density of states is within 3% of the converged one. The phonons' own mesh wasn't refined. At q = (0.5, 0, 0) and q = (0.5, 0, 0.5) in the reciprocal axes of the cell that is given, where a distortion would double the primitive cell, the phonons are merely interpolated, so an instability there could be missed."]}, "run_times": {"this_property": ["r²SCAN single point, 2 runs (8 atoms): 5 s (81 k-points) and 10 s (1,008 k-points) on 4 vCPUs (AMD EPYC).", "r²SCAN relaxation (8 atoms, 405 k-points, 2 steps): 8 s on 4 vCPUs (AMD EPYC).", "r²SCAN DFPT electron–phonon coupling with its ground state, Boltzmann resistivity and Eliashberg equations (8 atoms, 486 k-points, 18-point q-mesh, 9,216-point fine k- and q-mesh): 18 min on 60 vCPUs (AMD EPYC).", "Together these used 18 vCPU-hours."]}}